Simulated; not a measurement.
{"formula": "TlGaSe2", "space_group": "C2/c", "property": "relaxed structure and ground state", "method": {"name": "r²SCAN", "program": "dft", "spin_orbit_shift_from": {"band gap": "r²SCAN+SOC", "formation energy": "r²SCAN+SOC"}, "in_general": "The crystal is relaxed with density functional theory in a plane-wave PAW code, using r²SCAN, a meta-GGA functional, with spin. DFT starts from a learned potential's guess (PET-MAD or PET-OMat) where that lies near the starting structure, and from the starting structure too where the guess goes far. A few collinear magnetic orders are tried wherever a moment survives, and the relaxation keeps the starting symmetry unless such an order lowers it. All this is at 0 K, for perfectly ordered crystals, without zero-point energy, spin–orbit coupling, a Hubbard U or long-range dispersion forces.", "caveats": ["The edges weren't searched for, so the gap with spin–orbit coupling may be narrower."]}, "values": {"volume_Å3_per_atom": 28.62, "density_g_per_cm3": 6.27, "formation_energy_eV_per_atom": -0.694, "cohesive_energy_eV_per_atom": 3.19, "band_gap_eV": 1.72, "least_direct_gap_eV": 1.78, "formation_energy_with_spin_orbit_eV_per_atom": -0.654, "band_gap_with_spin_orbit_eV": 1.47, "magnetic_order": "none"}, "structure": {"cell": {"a": 10.856, "b": 10.841, "c": 15.801, "beta": 99.97}, "sites": [["Tl", "8f", 0.0534, 0.206, 0.3924], ["Tl", "8f", 0.2282, 0.4288, 0.1188], ["Ga", "8f", 0.1008, 0.1882, 0.6635], ["Ga", "8f", 0.1457, 0.4354, 0.8388], ["Se", "4e", 0, 0.4314, 0.25], ["Se", "4e", 0, 0.9506, 0.25], ["Se", "8f", 0.0505, 0.3062, 0.9332], ["Se", "8f", 0.2116, 0.0705, 0.57], ["Se", "8f", 0.241, 0.1887, 0.2481]], "relaxed_in": "r²SCAN", "starting_structure": "a measured one from the Crystallography Open Database", "before_relaxation": {"space_group": "C2/c", "cell": {"a": 10.779, "b": 10.776, "c": 15.663, "beta": 99.99}, "sites": [["Tl", "8f", 0.0353, 0.1891, 0.386], ["Tl", "8f", 0.2156, 0.4377, 0.1136], ["Ga", "8f", 0.1, 0.191, 0.662], ["Ga", "8f", 0.145, 0.438, 0.839], ["Se", "4e", 0, 0.426, 0.25], ["Se", "4e", 0, 0.946, 0.25], ["Se", "8f", 0.048, 0.312, 0.938], ["Se", "8f", 0.207, 0.062, 0.571], ["Se", "8f", 0.238, 0.19, 0.248]]}}, "measured": ["Measured at an unlisted temperature: a = 10.779 Å, b = 10.776 Å, c = 15.663 Å and β = 99.99° (Johnsen et al., Chemistry of Materials, 2011; COD 4000782). The relaxed volume is 2.2% larger. In the measured cell, the relaxed fractional coordinates put every atom within 0.28 Å of its measured place."], "notes_on_the_results": {"notes": ["Relaxed TlGaSe₂: space group C2/c, 32 atoms in the primitive cell, 28.62 Å³ per atom, 6.27 g/cm³", "Neighbours: Tl1 has 7 Se at 3.30 to 3.57 Å [1 more Se at 4.27 Å]. Tl2 has 7 Se at 3.30 to 3.69 Å [1 more Se at 4.15 Å]. Ga1 and Ga2 have 4 Se at 2.41 to 2.42 Å [GaSe₄ tetrahedron, angles 104 to 114°]. Se1, Se2 and Se5 have 2 Ga at 2.41 to 2.42 Å (103 to 106° apart) and 4 Tl at 3.30 to 3.57 Å. Se3 and Se4 have 2 Ga at 2.41 to 2.42 Å (104 to 107° apart) and 3 Tl at 3.33 to 3.69 Å. The shortest Ga–Ga distance is 3.78 Å, Tl–Ga 3.83 Å and Tl–Tl 3.85 Å.", "DFT ends in this structure both from the starting structure and from a learned potential's guess.", "Formation energy: −0.694 eV per atom, from hcp Tl (space group P6_3/mmc), α-Ga (space group Cmce) and trigonal Se (space group P3_121).", "Magnetism: no moments survive from a start with parallel spins.", "Band gap (r²SCAN): 1.72 eV, indirect, from Γ to a point near k = (0, 0.25, 0). At their nearest, the two edges' k-points lie 0.15 Å⁻¹ apart. The least direct gap is 1.78 eV, at Γ. Here k is in the reciprocal axes of the conventional cell.", "Band gap in r²SCAN, with spin–orbit coupling: 1.47 eV, against 1.72 eV without it. The edges weren't searched for, so the gap with it may be narrower. With it the least direct gap is 1.57 eV.", "In r²SCAN the coupling raises the formation energy by 0.040 eV per atom, to −0.654."]}, "run_times": {"this_calculation": ["The learned potential PET-MAD, first guess at the structure, which DFT may not use (32 atoms): 17 s on 4 vCPUs (Intel Xeon).", "r²SCAN single point, 2 runs (32 atoms, 16 k-points, spin-polarised): 20 to 24 s each on 16 vCPUs (AMD EPYC).", "r²SCAN single point (32 atoms, 9 k-points): 19 s on 4 vCPUs (AMD EPYC).", "r²SCAN relaxation, 4 runs (32 atoms): from 18 s (9 k-points, 7 steps) to 1.9 min (16 k-points, 10 steps) on 16 vCPUs (AMD EPYC), summing to 3.5 min.", "r²SCAN single point with band energies, 4 runs (32 atoms, 16 k-points): from 17 s (bands at 8 k-points) to 37 s (bands at 41 k-points) on 16 vCPUs, summing to 95 s.", "r²SCAN+SOC single point with band energies (32 atoms, 9 k-points, bands at 11 k-points): 75 s on 16 vCPUs (AMD EPYC).", "Together these used 1.9 vCPU-hours."]}}